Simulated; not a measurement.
{"formula": "Nb2Cr4Zn3C3", "space_group": "C2/c", "property": "Bader charges", "method": {"name": "r²SCAN, with Bader's analysis of the density", "program": "our DFT code", "known_error": "In our tests on over 100 crystals, our DFT code's and VASP's mean charges of an element differed by 0.01 e in the median, and by about 0.3 e at most, in perchlorates, where our DFT code's match a calculation with all the electrons."}, "notes": ["A Bader charge is not an oxidation state: in a salt it's usually smaller, and in an alloy it also counts how the atoms share the space.", "Our own script averages the atoms' charges, and gives any maximum of the density on a bond between two like atoms of a non-metal or metalloid to those atoms.", "Electrons between the atoms, as in an electride, count as an atom's unless the density has a maximum there.", "The remaining notes are on the crystal's structure and ground state.", "r²SCAN puts the magnetic metals Cr, Fe and Co too low in energy beside many of their compounds, so one that has been made can seem unstable, most of all where that element is among its competing phases.", "r²SCAN can give a metal moments that are too large, or that the real one lacks, and can choose the wrong order."], "values": {"mean_charges_e": {"Nb": 1.38, "Cr": 0.89, "Zn": -0.45, "C": -1.66}, "mean_basin_volumes_Å3": {"Nb": 14.2, "Cr": 9.8, "Zn": 15.2, "C": 9.9}}, "structure": {"cell": {"a": 8.835, "b": 5.1, "c": 13.045, "beta": 103.07}, "sites": [["Nb", "8f", 0.0453, 0.0826, 0.8911], ["Cr", "8f", 0.1088, 0.4127, 0.0774], ["Cr", "8f", 0.2263, 0.4181, 0.4227], ["Zn", "4e", 0, 0.4442, 0.25], ["Zn", "8f", 0.2366, 0.1525, 0.2505], ["C", "4c", 0.25, 0.25, 0], ["C", "8f", 0.083, 0.2489, 0.4998]], "relaxed_in": "r²SCAN", "starting_structure": "a calculated one from the Open Quantum Materials Database"}, "ground_state": {"method": "r²SCAN", "program": "our DFT code", "energy_above_hull_meV_per_atom": 45, "magnetic_order": "antiferromagnetic"}, "run_times": {"this_property": ["Our DFT code, r²SCAN single point with Bader charges (24 atoms, 300 k-points, spin-polarised): 4.0 min on 16 vCPUs (Intel Xeon)."]}}